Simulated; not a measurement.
{"formula": "LaY5Sc2", "space_group": "Pbam", "property": "Bader charges", "method": {"name": "r²SCAN, with Bader's analysis of the density", "program": "our DFT code", "known_error": "In our tests on over 100 crystals, our DFT code's and VASP's mean charges of an element differed by 0.01 e in the median, and by about 0.3 e at most, in perchlorates, where our DFT code's match a calculation with all the electrons."}, "notes": ["Sites are numbered by element in the order of the structure's list, and are given only where an element's atoms differ by 0.05 e or more.", "A range is over the atoms of one site, which the magnetic order or its distortion makes unlike.", "A Bader charge is not an oxidation state: in a salt it's usually smaller, and in an alloy it also counts how the atoms share the space.", "Our own script averages the atoms' charges, and gives any maximum of the density on a bond between two like atoms of a non-metal or metalloid to those atoms.", "Electrons between the atoms, as in an electride, count as an atom's unless the density has a maximum there.", "The remaining notes are on the crystal's structure and ground state.", "r²SCAN can give a metal moments that are too large, or that the real one lacks, and can choose the wrong order."], "caution": "The crystal's structure or ground state is in some doubt; see the notes after the results.", "structure": {"cell": {"a": 11.464, "b": 12.26, "c": 7.257}, "sites": [["La", "4g", 0.2467, 0.425, 0], ["Y", "4e", 0, 0, 0.2562], ["Y", "4g", -0.001, 0.7467, 0], ["Y", "4h", -0.0003, 0.2542, 0.5], ["Y", "8i", 0.2498, 0.6712, 0.2578], ["Sc", "4f", 0, 0.5, 0.2716], ["Sc", "4h", 0.2441, 0.4218, 0.5]], "relaxed_in": "r²SCAN", "starting_structure": "a calculated one from the Alexandria database"}, "values": {"mean_charges_e": {"La": -0.34, "Y": 0.21, "Sc": -0.21}, "charges_of_unlike_sites_e": {"Y1": 0.22, "Y2": {"from": 0.19, "to": 0.28}, "Y3": 0.35, "Y4": {"from": 0.05, "to": 0.17}, "Sc1": -0.43, "Sc2": {"from": -0.06, "to": 0.07}}, "mean_basin_volumes_Å3": {"La": 39.4, "Y": 30.5, "Sc": 30.3}, "electrons_outside_the_atoms_per_formula_unit": 0.26}, "ground_state": {"method": "r²SCAN", "program": "our DFT code", "energy_above_hull_meV_per_atom": 74, "magnetic_order": "antiferromagnetic"}, "notes_on_the_results": {"notes": ["The density has maxima away from the nuclei, whose 0.26 electrons per formula unit belong to no atom.", "The remaining notes are on the crystal's structure and ground state.", "In its magnetic order, a distortion shifts atoms by up to 0.04 Å, which is averaged out in the structure that is given."]}, "run_times": {"this_property": ["Our DFT code, r²SCAN single point with Bader charges (64 atoms, 48 k-points, spin-polarised): 83 min on 16 vCPUs (Intel Xeon)."]}}